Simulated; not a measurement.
{"series": "Wet etching by water, with 2 further water molecules: Si(OH)₃ bound to SiH₃ through a bridge", "what_changes": "the bridge", "about": "These values are gathered from the members' own records, and the series may have further members that aren't given here. A pair of members is compared in the methods that have both. The methods disagree on it if two put it in opposite orders, each by more than any stated margin, and it's otherwise too close to tell if one is within that margin. Signs are counted likewise. A percentage is null where the mean size is within the margin. Agreement between methods doesn't show that they're right.", "quantities": [{"quantity": "the free-energy barrier at 25 °C, in kJ/mol, as the largest rise from the separate reactants, their complex or an intermediate", "methods_and_checks": ["Each cluster is a free molecule, whose name gives the bond that breaks after a dash, or as atoms 1 and 2 of its SMILES, and one step's rate isn't a film's etch rate. The functionals' values are def2-TZVPD single points by PySCF 2.15.1, in SMD water unless another continuum is named, on B3LYP-D4's structures, which a learned potential proposed, and with B3LYP-D4's vibrations. Any CCSD(T) is Psi4 1.11's DLPNO, with MP2's correction to the basis limit and ωB97M-V's solvation. The separate reactants are the cluster alone, and the etchant with its waters, each at 1 mol/L but for water, which is pure. Every method's barrier is along the path whose top is the lowest found by ωB97M-V, though it may start from a minimum beside that path, and every method's highest free energy is on that same path, which needn't be the lowest by the other methods. These calculations missed their check against measurements. ωB97M-V's barriers are 13 kJ/mol (17%) off on average for molecules in water, and order 49 of 53 clearly different pairs rightly, but its differences are about as far off as the measured ones are large. Against films' etch rates it's 27 kJ/mol (30%) off for Si, Ge and their compounds, and 44 (54%) too low for metals' oxides. It orders only 24 of 35 clear pairs of films rightly, and wrongly makes nitride faster than silica in dilute HF, and Ge slower than Si in H₂O₂."], "members": [{"member": "Si(OH)₃–OSiH₃", "note": "Associative.", "ωB97M-V": 95.1, "PBE0-D3(BJ)": 88.5, "r²SCAN-D4": 78.2, "LC-ωPBE-D3(BJ)": 93.8, "CCSD(T)": 107.0, "ωB97M-V in C-PCM": 105.2}, {"member": "Si(OH)₃–NHSiH₃", "note": "Associative.", "ωB97M-V": 93.5, "PBE0-D3(BJ)": 85.3, "r²SCAN-D4": 73.4, "LC-ωPBE-D3(BJ)": 88.6, "CCSD(T)": 103.8, "ωB97M-V in C-PCM": 96.1}, {"member": "Si(OH)₃–CH₂SiH₃", "note": "Direct.", "ωB97M-V": 191.4, "PBE0-D3(BJ)": 182.5, "r²SCAN-D4": 172.3, "LC-ωPBE-D3(BJ)": 201.8, "CCSD(T)": 202.6, "ωB97M-V in C-PCM": 197.4}], "agreement": {"margin": 4.0, "all methods": {"on_each_member's_sign": {"agree": 3, "disagree": 0}, "on_each_pair's_order": {"agree": 2, "disagree": 0, "too_close_to_tell": 1}}, "PBE0-D3(BJ) against ωB97M-V": {"on_each_member's_sign": {"agree": 3, "disagree": 0}, "on_each_pair's_order": {"agree": 2, "disagree": 0, "too_close_to_tell": 1}, "mean_difference": -7.9, "mean_absolute_difference_as_percent_of_the_mean_size": 6.2, "mean_absolute_difference_in_changes_between_members_as_percent_of_their_mean_size": 2.3}, "r²SCAN-D4 against ωB97M-V": {"on_each_member's_sign": {"agree": 3, "disagree": 0}, "on_each_pair's_order": {"agree": 2, "disagree": 0, "too_close_to_tell": 1}, "mean_difference": -18.7, "mean_absolute_difference_as_percent_of_the_mean_size": 14.8, "mean_absolute_difference_in_changes_between_members_as_percent_of_their_mean_size": 3.3}, "LC-ωPBE-D3(BJ) against ωB97M-V": {"on_each_member's_sign": {"agree": 3, "disagree": 0}, "on_each_pair's_order": {"agree": 2, "disagree": 0, "too_close_to_tell": 1}, "mean_difference": 1.4, "mean_absolute_difference_as_percent_of_the_mean_size": 4.4, "mean_absolute_difference_in_changes_between_members_as_percent_of_their_mean_size": 15.6}, "CCSD(T) against ωB97M-V": {"on_each_member's_sign": {"agree": 3, "disagree": 0}, "on_each_pair's_order": {"agree": 2, "disagree": 0, "too_close_to_tell": 1}, "mean_difference": 11.1, "mean_absolute_difference_as_percent_of_the_mean_size": 8.8, "mean_absolute_difference_in_changes_between_members_as_percent_of_their_mean_size": 1.6}, "ωB97M-V in C-PCM against ωB97M-V": {"on_each_member's_sign": {"agree": 3, "disagree": 0}, "on_each_pair's_order": {"agree": 2, "disagree": 0, "too_close_to_tell": 1}, "mean_difference": 6.23, "mean_absolute_difference_as_percent_of_the_mean_size": 4.9, "mean_absolute_difference_in_changes_between_members_as_percent_of_their_mean_size": 7.7}}}, {"quantity": "the path's highest free energy above the separate reactants at 25 °C, in kJ/mol", "methods_and_checks": ["Each cluster is a free molecule, whose name gives the bond that breaks after a dash, or as atoms 1 and 2 of its SMILES, and one step's rate isn't a film's etch rate. The functionals' values are def2-TZVPD single points by PySCF 2.15.1, in SMD water unless another continuum is named, on B3LYP-D4's structures, which a learned potential proposed, and with B3LYP-D4's vibrations. Any CCSD(T) is Psi4 1.11's DLPNO, with MP2's correction to the basis limit and ωB97M-V's solvation. The separate reactants are the cluster alone, and the etchant with its waters, each at 1 mol/L but for water, which is pure. Every method's barrier is along the path whose top is the lowest found by ωB97M-V, though it may start from a minimum beside that path, and every method's highest free energy is on that same path, which needn't be the lowest by the other methods. These calculations missed their check against measurements. ωB97M-V's barriers are 13 kJ/mol (17%) off on average for molecules in water, and order 49 of 53 clearly different pairs rightly, but its differences are about as far off as the measured ones are large. Against films' etch rates it's 27 kJ/mol (30%) off for Si, Ge and their compounds, and 44 (54%) too low for metals' oxides. It orders only 24 of 35 clear pairs of films rightly, and wrongly makes nitride faster than silica in dilute HF, and Ge slower than Si in H₂O₂."], "members": [{"member": "Si(OH)₃–OSiH₃", "ωB97M-V": 95.1, "PBE0-D3(BJ)": 88.5, "r²SCAN-D4": 78.2, "LC-ωPBE-D3(BJ)": 93.8, "CCSD(T)": 107.0, "ωB97M-V in C-PCM": 105.2}, {"member": "Si(OH)₃–NHSiH₃", "ωB97M-V": 93.5, "PBE0-D3(BJ)": 85.3, "r²SCAN-D4": 73.4, "LC-ωPBE-D3(BJ)": 88.6, "CCSD(T)": 103.8, "ωB97M-V in C-PCM": 96.1}, {"member": "Si(OH)₃–CH₂SiH₃", "ωB97M-V": 191.4, "PBE0-D3(BJ)": 182.5, "r²SCAN-D4": 172.3, "LC-ωPBE-D3(BJ)": 201.8, "CCSD(T)": 202.6, "ωB97M-V in C-PCM": 197.4}], "agreement": {"margin": 4.0, "all methods": {"on_each_member's_sign": {"agree": 3, "disagree": 0}, "on_each_pair's_order": {"agree": 2, "disagree": 0, "too_close_to_tell": 1}}, "PBE0-D3(BJ) against ωB97M-V": {"on_each_member's_sign": {"agree": 3, "disagree": 0}, "on_each_pair's_order": {"agree": 2, "disagree": 0, "too_close_to_tell": 1}, "mean_difference": -7.9, "mean_absolute_difference_as_percent_of_the_mean_size": 6.2, "mean_absolute_difference_in_changes_between_members_as_percent_of_their_mean_size": 2.3}, "r²SCAN-D4 against ωB97M-V": {"on_each_member's_sign": {"agree": 3, "disagree": 0}, "on_each_pair's_order": {"agree": 2, "disagree": 0, "too_close_to_tell": 1}, "mean_difference": -18.7, "mean_absolute_difference_as_percent_of_the_mean_size": 14.8, "mean_absolute_difference_in_changes_between_members_as_percent_of_their_mean_size": 3.3}, "LC-ωPBE-D3(BJ) against ωB97M-V": {"on_each_member's_sign": {"agree": 3, "disagree": 0}, "on_each_pair's_order": {"agree": 2, "disagree": 0, "too_close_to_tell": 1}, "mean_difference": 1.4, "mean_absolute_difference_as_percent_of_the_mean_size": 4.4, "mean_absolute_difference_in_changes_between_members_as_percent_of_their_mean_size": 15.6}, "CCSD(T) against ωB97M-V": {"on_each_member's_sign": {"agree": 3, "disagree": 0}, "on_each_pair's_order": {"agree": 2, "disagree": 0, "too_close_to_tell": 1}, "mean_difference": 11.1, "mean_absolute_difference_as_percent_of_the_mean_size": 8.8, "mean_absolute_difference_in_changes_between_members_as_percent_of_their_mean_size": 1.6}, "ωB97M-V in C-PCM against ωB97M-V": {"on_each_member's_sign": {"agree": 3, "disagree": 0}, "on_each_pair's_order": {"agree": 2, "disagree": 0, "too_close_to_tell": 1}, "mean_difference": 6.23, "mean_absolute_difference_as_percent_of_the_mean_size": 4.9, "mean_absolute_difference_in_changes_between_members_as_percent_of_their_mean_size": 7.7}}}, {"quantity": "the free energy of the whole reaction with the neutral reagent, between separate molecules with no explicit water at 25 °C, in kJ/mol", "methods_and_checks": ["Each cluster is a free molecule, whose name gives the bond that breaks after a dash, or as atoms 1 and 2 of its SMILES, and one step's rate isn't a film's etch rate. The functionals' values are def2-TZVPD single points by PySCF 2.15.1, in SMD water unless another continuum is named, on B3LYP-D4's structures, which a learned potential proposed, and with B3LYP-D4's vibrations. Any CCSD(T) is Psi4 1.11's DLPNO, with MP2's correction to the basis limit and ωB97M-V's solvation. The separate reactants are the cluster alone, and the etchant with its waters, each at 1 mol/L but for water, which is pure.", "Against eight measured equilibria, ωB97M-V's net reactions are 28 kJ/mol (109%) too favourable for the four in which HF replaces a borate's OH, and 6 (47%) off on average for the rest."], "members": [{"member": "Si(OH)₃–OSiH₃", "ωB97M-V": 4.7, "PBE0-D3(BJ)": 5.0, "r²SCAN-D4": 3.9, "LC-ωPBE-D3(BJ)": 6.6, "CCSD(T)": 7.1, "ωB97M-V in C-PCM": 5.4}, {"member": "Si(OH)₃–NHSiH₃", "ωB97M-V": -37.4, "PBE0-D3(BJ)": -35.2, "r²SCAN-D4": -40.4, "LC-ωPBE-D3(BJ)": -33.6, "CCSD(T)": -36.3, "ωB97M-V in C-PCM": -41.5}, {"member": "Si(OH)₃–CH₂SiH₃", "ωB97M-V": -95.7, "PBE0-D3(BJ)": -90.2, "r²SCAN-D4": -100.4, "LC-ωPBE-D3(BJ)": -89.5, "CCSD(T)": -96.1, "ωB97M-V in C-PCM": -101.7}], "agreement": {"margin": 4.0, "all methods": {"on_each_member's_sign": {"agree": 2, "disagree": 0, "too_close_to_tell": 1}, "on_each_pair's_order": {"agree": 3, "disagree": 0}}, "PBE0-D3(BJ) against ωB97M-V": {"on_each_member's_sign": {"agree": 3, "disagree": 0}, "on_each_pair's_order": {"agree": 3, "disagree": 0}, "mean_difference": 2.67, "mean_absolute_difference_as_percent_of_the_mean_size": 5.8, "mean_absolute_difference_in_changes_between_members_as_percent_of_their_mean_size": 5.2}, "r²SCAN-D4 against ωB97M-V": {"on_each_member's_sign": {"agree": 2, "disagree": 0, "too_close_to_tell": 1}, "on_each_pair's_order": {"agree": 3, "disagree": 0}, "mean_difference": -2.83, "mean_absolute_difference_as_percent_of_the_mean_size": 6.2, "mean_absolute_difference_in_changes_between_members_as_percent_of_their_mean_size": 3.9}, "LC-ωPBE-D3(BJ) against ωB97M-V": {"on_each_member's_sign": {"agree": 3, "disagree": 0}, "on_each_pair's_order": {"agree": 3, "disagree": 0}, "mean_difference": 3.97, "mean_absolute_difference_as_percent_of_the_mean_size": 8.6, "mean_absolute_difference_in_changes_between_members_as_percent_of_their_mean_size": 4.3}, "CCSD(T) against ωB97M-V": {"on_each_member's_sign": {"agree": 3, "disagree": 0}, "on_each_pair's_order": {"agree": 3, "disagree": 0}, "mean_difference": 1.03, "mean_absolute_difference_as_percent_of_the_mean_size": 2.8, "mean_absolute_difference_in_changes_between_members_as_percent_of_their_mean_size": 2.8}, "ωB97M-V in C-PCM against ωB97M-V": {"on_each_member's_sign": {"agree": 3, "disagree": 0}, "on_each_pair's_order": {"agree": 3, "disagree": 0}, "mean_difference": -3.13, "mean_absolute_difference_as_percent_of_the_mean_size": 7.8, "mean_absolute_difference_in_changes_between_members_as_percent_of_their_mean_size": 6.7}}}]}